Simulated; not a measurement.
{"formula": "Ti2CS", "space_group": "P6_3/mmc", "property": "the elastic constants, and the bulk, shear and Young's moduli", "method": {"name": "small strains, starting from the crystal as relaxed in optB86b-vdW", "program": "VASP 6.6.1", "run_in": "optB86b-vdW", "as_run": ["VASP strained the relaxed crystal, in optB86b-vdW."], "in_general": "The cell is strained slightly along each independent direction, its atoms are relaxed, and the elastic constants are read from the stresses, in the ground state's own method and magnetic order. The moduli are Hill's means for a dense polycrystal at 0 K. They say how a perfect crystal gives at first, and nothing of when it yields or breaks. Our DFT code, VASP or ABINIT gives the forces and stresses, and our own scripts fit the constants to them. Outside our DFT code they also relax the atoms, and they correct VASP's stress for its cutoff."}, "notes": ["VASP strained the relaxed crystal, in optB86b-vdW."], "values": {"bulk_modulus_in_GPa": 188, "shear_modulus_in_GPa": 139, "Young's_modulus_in_GPa": 335}, "structure": {"cell": {"a": 3.187, "c": 11.212}, "sites": [["Ti", "4f", "1/3", "2/3", 0.5994], ["C", "2a", 0, 0, 0], ["S", "2c", "1/3", "2/3", 0.25]], "relaxed_in": "optB86b-vdW", "starting_structure": "a measured one from the Crystallography Open Database"}, "notes_on_the_results": {"notes": ["Elastic constants in GPa (atoms relaxed under strains of about 2%, x along a and y in the plane of a and b): C₁₁ = 344, C₁₂ = 102, C₁₃ = 109, C₃₃ = 366, C₄₄ = 170.", "A polycrystal, by Hill's mean: bulk modulus 188 GPa, shear modulus 139 GPa, Young's modulus 335 GPa, Poisson's ratio 0.20."]}, "run_times": {"this_calculation": ["The learned potential PET-OMat, finite-difference Hessian to precondition DFT's relaxation, 4 runs (8 atoms): 8 to 11 s each on 4 vCPUs (Intel Xeon), summing to 37 s.", "VASP, optB86b-vdW relaxation in a fixed cell for the elastic constants, 4 runs (8 atoms, 2,646 k-points, 3 steps): 6.7 to 34 min each on 16 vCPUs (AMD EPYC), summing to 74 min.", "Together these used 20 vCPU-hours."]}}